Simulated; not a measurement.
{"material": "a (111) superlattice of perovskite SrTiO₃ and BaZrO₃, with 1 and 1 planes of cations in turn, stress-free", "wanted": "its permittivity, soft modes and gap, as a capacitor's dielectric", "series": ["a (111) superlattice of perovskite SrTiO₃ and another oxide, with 1 and 1 planes of cations in turn, stress-free: that oxide changes", "a (hkl) superlattice of perovskite SrTiO₃ and BaZrO₃, with 1 and 1 planes of cations in turn, stress-free: the layers' plane changes", "a (111) superlattice of perovskite SrTiO₃ and BaZrO₃, stress-free: the number of planes of each changes"], "method": "Plane-wave PAW DFT in VASP 6.6.1 (a patched build, r10 and r13), at 0 K and without spin, in a neutral periodic cell, Sr₄Ba₄Ti₄Zr₄O₂₄. It has a cutoff of 600 eV, mostly the GW potentials, a correction for Pulay stress, and 8 k-points, moved a quarter of a step off Γ. The learned potential PET-MAD searched for distortions from 34 shaken starts, and PBEsol relaxed its lowest minimum. Each functional relaxed the atoms and the lattice itself, and went on downhill wherever a vibration at Γ was unstable, alone or with a strain, whose stiffness was taken from the learned potential. So only distortions with this cell's period were tried. Force constants are by central differences: along all 117 directions in PBEsol, and along the soft and polar ones (19 in r²SCAN+rVV10 and 19 in the LDA) in the others, with PBEsol's between the rest. Optical permittivities and Born charges are by perturbation theory, which VASP doesn't have for meta-GGAs. So each permittivity that is labelled r²SCAN+rVV10 has that functional's structure and forces, but PBEsol's optical part and Born charges on that structure. For fields of 1 MV/cm, the atoms are relaxed at fixed strain under the field's forces on their zero-field Born charges, with the symmetry that the field leaves. Gaps are on a finer mesh through Γ. A hybrid's is for the r²SCAN+rVV10 structure, as PBEsol's gap there plus the hybrid's change from it on a coarse mesh. The dielectric-dependent hybrid is PBE0 with its share of exact exchange set to 1 over PBEsol's mean optical permittivity there. In PBEsol and the LDA the force constants and the relaxations in a field have a real-space grid twice as fine as the structure's, since the force on Zr is sensitive to it.", "definitions": "Permittivities are relative and at fixed strain, for one domain with classical ions at 0 K, and have no part from moving walls, hopping defects or carriers. a, b and c are the conventional axes of the ideal perovskite structure, as this cell deforms them. Where it shears them, values along a, b and c are along the three perpendicular directions that lie nearest to them. A mean is a third of the trace. A numerical range is for every force constant being 0.1 eV/Å² stiffer or softer, and a permittivity is given as over a value where a direction that carries a dipole is too flat to resolve. The permittivity between two fields is the change in electric displacement over the change in field, each applied to the relaxed cell. An axis's soft mode is the lowest transverse vibration that gives at least a tenth of the ions' permittivity along it, or else the one that gives most. Where several give about a tenth, a slight change in the forces can change which that is. A negative frequency is an imaginary one. A polar distortion is one that allows a polarisation which the ions on their ideal sites wouldn't, and may be only a dopant's off-centring. Shifts are from the nearest ideal sites, less the anions' mean shift. Their polarisation has no part from the electrons, and includes that of the atoms that move around a dopant or vacancy, which isn't ferroelectricity. Space groups hold within 0.012 Å, and coordinations are Hoppe's effective ones. A cell's framework is the bonds of the cations on Ti's sites, up to 1.3 times each one's mean length. The cell counts as its phase while it keeps most of the ideal framework's bonds, gains few others, and keeps roughly its shape, so it may be tilted, distorted, or rebuilt around a dopant.", "known_errors": ["Against measurements, where the first method is judged by marks that were set beforehand. In these checks alone, a cell with any polar distortion counts as having a 1/ε of 0, since none of the measured crystals is ferroelectric.", "1/ε of titanates and KTaO₃ at room temperature, in r²SCAN+rVV10, PBEsol and the LDA: 5 values are off by a mean 46%, 61% and 32%, or with signs −43%, −61% and −12% (mark 20%). That misses. Scored again afterwards, with each polar cell's own permittivity: 5 values are off by a mean 36%, 42% and 32%, or with signs −33%, −41% and −12%.", "1/ε of rutile, titanates and BaZrO₃ under 50 K, in r²SCAN+rVV10, PBEsol and the LDA: 6 values are off by a mean 32%, 49% and 31%, or with signs −27%, −49% and −2.7% (mark 20%). That misses.", "1/ε between undoped oxides or their axes, in r²SCAN+rVV10, PBEsol and the LDA: 20 changes are off by 23%, 24% and 26% of their mean size (mark 50%); the sign is right in 20, 20 and 20 of 20 (mark 80%). That passes. Scored again afterwards, with each polar cell's own permittivity: 20 changes are off by 24%, 26% and 26% of their mean size; the sign is right in 20, 19 and 20 of 20.", "Whether a crystal, alloy or strained film is ferroelectric when cold, in r²SCAN+rVV10, PBEsol and the LDA: it's right in 17, 15 and 17 of 19 (mark 80%). That passes.", "SrTiO₃'s permittivity between ±1 MV/cm at room temperature, from a fit that is probably extrapolated, and which of two directions in rutile a field lowers more, in r²SCAN+rVV10, PBEsol and the LDA: 1 value is off by 39%, 54% and 17%, or with signs 39%, 54% and 17% (mark 30%); the sign is right in 1, 1 and 1 of 1 (mark 100%). That misses.", "Undoped oxides' soft modes at room temperature, in r²SCAN+rVV10, PBEsol and the LDA: 11 values are off by a mean 17%, 27% and 15%, or with signs −14%, −27% and −9% (mark 15%). That misses.", "Undoped oxides' lattice constants at room temperature, in r²SCAN+rVV10, PBEsol and the LDA: 12 values are off by a mean 0.2%, 0.3% and 1.2%, or with signs −0.2%, −0.3% and −1.2% (mark 0.5%). That passes.", "Undoped oxides' optical permittivity, which for the first method is PBEsol's on its structure, in r²SCAN+rVV10, PBEsol and the LDA: 7 values are off by a mean 15%, 16% and 15%, or with signs 15%, 16% and 15% (mark 10%). That misses.", "Undoped oxides' gaps, mostly optical ones, in HSE06, the dielectric-dependent hybrid, r²SCAN+rVV10, PBEsol and the LDA: 18 values are off by a mean 8%, 6%, 29%, 42% and 40%, or with signs −2.6%, 3.0%, −29%, −42% and −40% (mark 10%); 11 changes are off by 38%, 20%, 38%, 48% and 43% of their mean size (mark 50%); the sign is right in 10, 11, 10, 9 and 10 of 11 (mark 80%). That passes.", "No superlattice has a check against measurements.", "Undoped SrTiO₃ is slightly ferroelectric here in r²SCAN+rVV10 and PBEsol, but not in the LDA, so a change that undoes this can raise its permittivity. The real crystal isn't polar even when cold, because of its ions' quantum motion, which is left out here.", "A ferroelectric cell's permittivity is that of one frozen domain. So a dopant or strain that makes it more polar can lower it here, and yet raise it at room temperature, by bringing the Curie point nearer. No such permittivity has a check against measurements.", "A finer k-mesh moved a soft mode's force constant by up to 0.1 eV/Å² in rutile, anatase and SrTiO₃, which is about 3% of a permittivity of 100, and 30% of one of 1,000. Equivalent axes can differ by as much. Four cases were repeated whole on finer meshes, which moved their gaps by under 1%.", "In the first 63 repeats in Quantum ESPRESSO, with other potentials, PBEsol's 1/ε differed by a median 3%. Soft crystals differed more: KTaO₃'s permittivity was about 330 here and 2,500 there, and BaO's 109 and 75.", "The learned potential slightly favours polar forms. Of the first 135 cells that were searched again from another seed, two ended lower, by 1 and 4 meV per formula unit. "], "doubts": ["Some of these results are doubtful; see the notes after them."], "static_permittivity_normal_to_the_layers": {"r²SCAN+rVV10": 132, "LDA": 138}, "static_permittivity_along_a_b_c": {"r²SCAN+rVV10": [156, 156, 82.0], "LDA": [183, 178, 65.2]}, "mean_static_permittivity": {"r²SCAN+rVV10": 132, "LDA": 142}, "principal_static_permittivities": {"r²SCAN+rVV10": [82.0, 156, 156], "LDA": [65.2, 173, 188]}, "optical_permittivity_along_a_b_c": {"LDA": [5.5, 5.5, 5.55]}, "normal to the layers": {"static_permittivity's_numerical_range": {"r²SCAN+rVV10": [92.0, "no upper bound"], "LDA": [90.1, "no upper bound"]}, "permittivity_between_fields_of_±1_MV_per_cm": {"r²SCAN+rVV10": 95.0, "LDA": 90.9}, "polarisation_gained_in_each_field_uC_per_cm2": {"r²SCAN+rVV10": [8.36, 8.28], "LDA": [7.78, 8.14]}, "energy_stored_in_each_field_J_per_cm3": {"r²SCAN+rVV10": [4.03, 3.95], "LDA": [3.51, 3.53]}}, "soft_mode_along_a_b_c_per_cm": {"r²SCAN+rVV10": [20, 20, 111], "LDA": [25, 25, 126]}, "its_share_of_the_ions'_permittivity": {"r²SCAN+rVV10": [0.46, 0.46, 0.36], "LDA": [0.51, 0.17, 0.16]}, "gap_eV": {"r²SCAN+rVV10": 2.94, "LDA": 2.6, "HSE06": 4.05, "dielectric-dependent hybrid": 4.16}, "dielectric-dependent_hybrid's_share_of_exact_exchange": 0.181, "space_group": {"r²SCAN+rVV10": "I-4", "PBEsol": "P1, barely polar", "LDA": "P1, barely polar"}, "a_b_c_A": {"r²SCAN+rVV10": [4.042, 4.042, 4.061], "LDA": [3.99, 3.99, 4.028]}, "angles_deg": {"r²SCAN+rVV10": [90.0, 90.0, 90.0], "LDA": [90.0, 90.0, 90.0]}, "volume_per_formula_unit_A3": {"r²SCAN+rVV10": 66.33, "LDA": 64.11}, "mean_polar_shift_of_Ti_along_a_b_c_A": {"r²SCAN+rVV10": [0.0, 0.0, 0.0], "LDA": [0.002, 0.0, 0.0]}, "polarisation_of_the_ions'_shifts_by_formal_charges_uC_per_cm2": {"r²SCAN+rVV10": 0.0, "LDA": 0.3}, "mean_angle_at_the_anions_that_join_octahedra_deg": {"r²SCAN+rVV10": 173.3, "LDA": 170.3}, "what_explains_them_in_r²SCAN+rVV10": {"by_element": {"Sr": {"mean_bond_A": 2.829, "shortest_bond_A": 2.711, "coordination": 11.2, "largest_shift_A": 0.0}, "Ba": {"mean_bond_A": 2.856, "shortest_bond_A": 2.786, "coordination": 11.8, "largest_shift_A": 0.0}, "Zr": {"mean_bond_A": 2.089, "shortest_bond_A": 2.089, "coordination": 6.0, "largest_shift_A": 0.0}, "Ti": {"mean_bond_A": 1.969, "shortest_bond_A": 1.968, "coordination": 6.0, "largest_shift_A": 0.0}, "O": {"largest_shift_A": 0.19}}, "framework's_bonds": {"ideal": 48, "lost": 0, "new": 0}, "valence_edge": {"over_the_mean_potential_at_the_oxygen_cores_eV": 121.91, "elements'_shares": {"O": 0.99}}, "conduction_edge": {"over_the_mean_potential_at_the_oxygen_cores_eV": 124.85, "elements'_shares": {"Ti": 0.72, "Zr": 0.2}}}, "changes": {"from": "perovskite SrTiO₃, stress-free", "1000 over the mean static permittivity": {"r²SCAN+rVV10": 6.1, "LDA": 5.5, "methods_agree_on_the_sign": "yes"}, "the gap, in eV": {"r²SCAN+rVV10": 0.56, "LDA": 0.62, "HSE06": 0.56, "dielectric-dependent hybrid": 0.74, "methods_agree_on_the_sign": "yes"}}, "r²SCAN+rVV10_structure": {"cell_A": [[8.083, 0.0, 0.0], [0.0, 8.083, 0.0], [0.0, 0.0, 8.122]], "fractional_positions": {"Sr": "0.0000 0.0000 0.0000; 0.0000 0.5000 0.5000; 0.5000 0.0000 0.5000; 0.5000 0.5000 0.0000", "Ba": "0.0000 0.0000 0.5000; 0.0000 0.5000 0.0000; 0.5000 0.0000 0.0000; 0.5000 0.5000 0.5000", "Zr": "0.2500 0.2500 0.2500; 0.2500 0.7500 0.7500; 0.7500 0.2500 0.7500; 0.7500 0.7500 0.2500", "Ti": "0.2500 0.2500 0.7500; 0.2500 0.7500 0.2500; 0.7500 0.2500 0.2500; 0.7500 0.7500 0.7500", "O": "0.2500 0.2500 0.9927; 0.9925 0.2290 0.2438; 0.2710 0.9925 0.2562; 0.2500 0.2500 0.5073; 0.0075 0.2710 0.7438; 0.2290 0.0075 0.7562; 0.2500 0.7500 0.0073; 0.0075 0.7710 0.2438; 0.2290 0.5075 0.2562; 0.2500 0.7500 0.4927; 0.9925 0.7290 0.7438; 0.2710 0.4925 0.7562; 0.7500 0.2500 0.0073; 0.5075 0.2710 0.2438; 0.7290 0.0075 0.2562; 0.7500 0.2500 0.4927; 0.4925 0.2290 0.7438; 0.7710 0.9925 0.7562; 0.7500 0.7500 0.9927; 0.4925 0.7290 0.2438; 0.7710 0.4925 0.2562; 0.7500 0.7500 0.5073; 0.5075 0.7710 0.7438; 0.7290 0.5075 0.7562"}}, "notes_on_the_results": {"doubts": ["In r²SCAN+rVV10, PBEsol and the LDA a vibration that carries a dipole is so soft that the static permittivity normal to the layers is uncertain by more than 20%.", "In r²SCAN+rVV10, PBEsol and the LDA a vibration is so flat that the space group, and the directions of any tilts or polarisation, aren't settled."]}, "run_times": ["a search with the learned potential PET-MAD, 3 runs (20 to 40 atoms): 70 to 282 s each on 16 vCPUs (AMD EPYC, Intel Xeon).", "PBEsol relaxation in VASP, 4 runs (40 atoms): 306 to 1,209 s each on 32 vCPUs (AMD EPYC, Intel Xeon).", "PBEsol forces on displaced atoms in VASP, 10 runs (40 atoms): 990 to 5,909 s each on 32 vCPUs (AMD EPYC, Intel Xeon).", "r²SCAN+rVV10 relaxation in VASP, 2 runs (40 atoms): 1,879 to 3,218 s each on 32 vCPUs (AMD EPYC).", "PBEsol permittivity and Born charges by perturbation theory in VASP, 2 runs (40 atoms): 1,919 to 2,069 s each on 32 vCPUs (AMD EPYC, Intel Xeon).", "r²SCAN+rVV10 forces on displaced atoms in VASP, 2 runs (40 atoms): 1,021 to 1,054 s each on 32 vCPUs (Intel Xeon).", "LDA relaxation in VASP (40 atoms): 728 s on 32 vCPUs (AMD EPYC).", "LDA forces on displaced atoms in VASP, 4 runs (40 atoms): 915 to 1,712 s each on 32 vCPUs (AMD EPYC, Intel Xeon).", "r²SCAN+rVV10 relaxation under constant forces in VASP, 5 runs (40 atoms): 514 to 2,608 s each on 32 vCPUs (AMD EPYC, Intel Xeon).", "r²SCAN+rVV10 levels on a fine mesh in VASP (40 atoms): 738 s on 32 vCPUs (AMD EPYC).", "PBEsol relaxation under constant forces in VASP, 2 runs (40 atoms): 759 to 945 s each on 32 vCPUs (Intel Xeon).", "PBEsol levels on a fine mesh in VASP, 2 runs (40 atoms): 418 to 573 s each on 32 vCPUs (AMD EPYC, Intel Xeon).", "LDA permittivity and Born charges by perturbation theory in VASP (40 atoms): 2,379 s on 32 vCPUs (Intel Xeon).", "LDA relaxation under constant forces in VASP, 2 runs (40 atoms): 562 to 1,163 s each on 32 vCPUs (AMD EPYC, Intel Xeon).", "LDA levels on a fine mesh in VASP (40 atoms): 734 s on 32 vCPUs (Intel Xeon).", "HSE06 single point in VASP, 3 runs (20 to 40 atoms): 317 to 1,417 s each on 32 vCPUs (AMD EPYC).", "dielectric-dependent hybrid single point in VASP (40 atoms): 823 s on 32 vCPUs (Intel Xeon).", "PBEsol relaxation in VASP, 6 runs (20 atoms): 125 to 1,376 s each on 16 vCPUs (AMD EPYC, Intel Xeon).", "PBEsol forces on displaced atoms in VASP, 3 runs (20 atoms): 1,087 to 1,289 s each on 16 vCPUs (AMD EPYC).", "r²SCAN+rVV10 relaxation in VASP, 4 runs (20 atoms): 293 to 1,271 s each on 16 vCPUs (AMD EPYC, Intel Xeon).", "PBEsol permittivity and Born charges by perturbation theory in VASP, 2 runs (20 atoms): 784 to 1,308 s each on 16 vCPUs (AMD EPYC).", "r²SCAN+rVV10 forces on displaced atoms in VASP, 5 runs (20 atoms): 593 to 1,099 s each on 16 vCPUs (AMD EPYC).", "LDA relaxation in VASP, 2 runs (20 atoms): 296 to 856 s each on 16 vCPUs (AMD EPYC).", "LDA forces on displaced atoms in VASP, 3 runs (20 atoms): 135 to 508 s each on 16 vCPUs (AMD EPYC).", "PBEsol levels on a fine mesh in VASP, 2 runs (20 atoms): 147 to 176 s each on 16 vCPUs (AMD EPYC, Intel Xeon)."]}